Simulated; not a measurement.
{"formula": "SrIn4S7", "space_group": "Pmmn", "property": "orbital make-up of the electronic states", "method": {"name": "r²SCAN+rVV10, with Löwdin's projections of the states", "program": "our DFT code", "known_error": "In our tests on 61 crystals, our DFT code and VASP agreed within 0.05 eV on a centre and 1 point on a share nine times in ten, but another choice of orbitals often changes a share by 10 to 60% of itself, and typically moves a centre by 0.1 eV, or by 0.3 for an early metal's d and 0.7 for a metal's p."}, "notes": ["Our DFT code projects the states on free atoms' orbitals, made orthogonal by Löwdin's method, and our own script averages over energy, so counts and shares are approximate.", "A shell's centre is the mean energy of the middle 80% of its filled states, over all its element's atoms, and its marks are the means around their 10% and 90% points. Its count includes its share of the bonds, so a formally empty shell has one too.", "Energies are from the valence-band top, and states are counted down to −17 eV. A shell may have gaps between its marks, so its centre is a mean and needn't be a level. Weight in a distant band can pull a mark far out, and the centre too.", "The shares of the highest filled and the lowest empty state are means over any states that are degenerate with them. Those within 0.3 eV can differ, since a flatter band nearby can outweigh that state.", "The rest of the states lies in shells that aren't named, such as most elements' outer s, or in no orbital, as between the atoms. Most metals' empty p shells aren't projected on, so their neighbours' counts and shares take in part of that weight.", "The empty d shell of Sr is projected on for the shares, and not for the counts.", "The d shell of Sr is wide enough to take in part of the neighbours' states, so its weight in the filled states can be too high.", "These states are calculated without spin–orbit coupling, which would split In 5p.", "The remaining notes are on the crystal's structure and ground state.", "The gap in r²SCAN+rVV10 is typically 20 to 30% too narrow, by our tests."], "values": {"filled_shells": {"In 5s": {"electrons_per_atom": 0.9, "centre_eV": -5.94, "lower_mark_eV": -12.5, "upper_mark_eV": -3.1}, "In 5p": {"electrons_per_atom": 1.5, "centre_eV": null, "lower_mark_eV": null, "upper_mark_eV": -1.4}, "S 3p": {"electrons_per_atom": 4.8, "centre_eV": -1.96, "lower_mark_eV": -4.7, "upper_mark_eV": -0.4}}, "shares_within_0.3_eV_of_the_valence_band_top_percent": {"S 3p": 94, "Sr 4d": 2, "In 5p": 1, "the rest": 3}, "shares_within_0.3_eV_of_the_conduction_band_bottom_percent": {"In 5s": 43, "S 3p": 33, "Sr 4d": 7, "In 5p": 4, "the rest": 13}, "shares_of_the_highest_filled_state_percent": {"S 3p": 97, "the rest": 3}, "shares_of_the_lowest_empty_state_percent": {"In 5s": 41, "S 3p": 22, "In 5p": 2, "Sr 4d": 2, "the rest": 33}}, "structure": {"origin_choice": 2, "cell": {"a": 5.373, "b": 17.058, "c": 6.638}, "sites": [["Sr", "2a", 0.25, 0.25, 0.0813], ["In", "4e", 0.25, 0.5133, 0.8161], ["In", "4e", 0.25, 0.6349, 0.3502], ["S", "2b", 0.25, 0.75, 0.1309], ["S", "4e", 0.25, 0.0006, 0.199], ["S", "4e", 0.25, 0.1248, 0.7136], ["S", "4e", 0.25, 0.6514, 0.7171]], "relaxed_in": "r²SCAN+rVV10", "starting_structure": "a calculated one from the Alexandria database"}, "ground_state": {"method": "r²SCAN+rVV10", "program": "our DFT code", "energy_above_hull_meV_per_atom": 84, "magnetic_order": "none"}, "notes_on_the_results": {"notes": ["Part of In 5p lies far down, among the s bands, which pull its lower mark down to −12.5 eV, and can pull its centre too, which comes out at −5.70 eV, so neither is given as a value.", "The remaining notes are on the crystal's structure and ground state.", "The crystal's relaxation began in space group Pmn2_1 with 24 atoms in the primitive cell, and ended within 0.03 Å of the higher symmetry of space group Pmmn."]}, "run_times": {"this_property": ["Our DFT code, r²SCAN+rVV10 single point with density of states, 2 runs (24 atoms, 60 k-points, 396-point k-mesh for the density of states): 2.1 to 2.3 min each on 16 vCPUs (AMD EPYC).", "Of these, the runs added for the analysis of the shells (methods run: r²SCAN+rVV10) used 34 vCPU-minutes.", "Of these, the runs added for the analysis of the band edges (methods run: r²SCAN+rVV10) used 36 vCPU-minutes.", "A calculation may also rest on runs that weren't added for it."]}}